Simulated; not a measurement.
{"formula": "LaYIrGe2", "space_group": "C2/m", "property": "plasma frequency and Fermi velocity", "method": {"name": "r²SCAN", "program": "The DFT code and BoltzTraP2 26.3.1", "known_error": "In our tests on 28 metals, its plasma frequencies missed the measured ones by 13% in the median and were mostly too high, most of all in the magnets Fe and FeSn, at 1.7 and 2.6 times the measured."}, "notes": ["BoltzTraP2 interpolated the bands from 707 irreducible k-points. The sums over the Fermi surface are at 300 K, without spin–orbit coupling. The plasma frequency is Drude's, unscreened. All electrons are taken to have one mean free path λ, which isn't calculated. Correlations that make electrons heavier are left out."], "values": {"plasma_frequency_eV": 2.68, "rms_fermi_velocity_1e5_m_per_s": 3.64, "resistivity_times_mean_free_path_1e-16_ohm_m2": 26.9, "lowest_plasma_frequency_eV": 2.07, "highest_plasma_frequency_eV": 3.23, "resistivity_times_mean_free_path_along_best_axis_1e-16_ohm_m2": 20.9, "resistivity_times_mean_free_path_along_worst_axis_1e-16_ohm_m2": 40.1}, "structure": {"cell": {"a": 10.981, "b": 4.239, "c": 11.094, "beta": 116.69}, "sites": [["La", "4i", 0.2062, 0, 0.1494], ["Y", "4i", 0.4105, 0, 0.6087], ["Ir", "4i", 0.0552, 0, 0.8018], ["Ge", "4i", 0.1165, 0, 0.6076], ["Ge", "4i", 0.4574, 0, 0.0875]], "relaxed_in": "r²SCAN", "starting_structure": "a calculated one from the Open Quantum Materials Database"}, "ground_state": {"method": "r²SCAN", "program": "dft", "energy_above_hull_meV_per_atom": 21, "magnetic_order": "none"}, "notes_on_the_results": {"notes": ["The plasma frequency is 3.23 eV along b, 2.61 at 4° from [10−1] and 2.07 at 3° from [101], with a root mean square of 2.68. On their own k-mesh, these sums have 0.48 states per eV and atom at the Fermi level.", "The resistivity times λ is 20.9 × 10⁻¹⁶ Ω m² along b, 25.8 at 2° from [10−1] and 40.1 at 2° from [101], with a harmonic mean of 26.9."]}, "run_times": {"this_property": ["r²SCAN single point with band energies, 5 runs (10 atoms, 240 k-points): from 17 s (bands at 112 k-points) to 26 s (bands at 320 k-points) on 16 vCPUs, summing to 1.9 min.", "BoltzTraP2, band interpolation and Boltzmann transport, 3 runs (10 atoms, 6 bands): from 2 s (112 irreducible k-points) to 4 s (707 irreducible k-points) on 4 vCPUs (Intel Xeon), summing to 9 s.", "Together these used 30 vCPU-minutes."]}}